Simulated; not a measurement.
{"formula": "C6H12ClNO3", "space_group": "P2_1", "property": "effective masses", "method": {"name": "r²SCAN+rVV10 without spin–orbit coupling or phonons, as the bare bands' conductivity masses, averaged over each edge's carriers at 300 K", "program": "The DFT code and BoltzTraP2 26.3.1"}, "notes": ["A carrier's mass is the harmonic mean over directions.", "The distance to the next band is the least at one k-point, among the states within 0.1 eV of the edge.", "A density-of-states mass gives the effective density of states at 300 K, and can lie under the conductivity mass where a band isn't parabolic.", "Coordinates of k are in the reciprocal axes of the conventional cell.", "The remaining notes are on the crystal's structure and ground state.", "In a crystal of molecules, the gap in r²SCAN+rVV10 was typically 35 to 45% narrower than by G₀W₀ in our tests."], "values": {"electron_mass_mₑ": 4.0, "electron_masses_by_direction_mₑ": {"along b": 2.9, "at 7° from [10−1]": 3.7, "at 8° from [101]": 7.2}, "electron_density_of_states_mass_mₑ": 3.8, "effective_density_of_conduction_states_at_300_K_per_cm3": 1.9e+20, "conduction_bottom_at": "Γ", "distance_to_the_next_conduction_band_eV": 0.05, "hole_mass_mₑ": 10, "hole_masses_by_direction_mₑ": {"at 5° from a": 7.5, "along b": 8.5, "at 5° from the normal to the ab plane": 20}, "hole_density_of_states_mass_mₑ": 6.6, "effective_density_of_valence_states_at_300_K_per_cm3": 4.2e+20, "valence_top_at": "zone-boundary point k = (0.5, 0, 0)", "distance_to_the_next_valence_band_eV": 0.0}, "structure": {"cell": {"a": 5.611, "b": 10.101, "c": 7.184, "beta": 106.39}, "sites": [["C", "2a", 0.0462, 0, 0.4899], ["C", "2a", 0.055, 0.7982, 0.8825], ["C", "2a", 0.084, 0.9355, 0.8067], ["C", "2a", 0.1373, 0.5828, 0.4397], ["C", "2a", 0.166, 0.5076, 0.2644], ["C", "2a", 0.2797, 0.0174, 0.9468], ["H", "2a", -0.0129, 0.8089, 0.011], ["H", "2a", 0.0533, 0.6806, 0.4021], ["H", "2a", 0.0818, 0.2428, 0.2286], ["H", "2a", 0.1993, 0.5711, 0.152], ["H", "2a", 0.2247, 0.0301, 0.0794], ["H", "2a", 0.2959, 0.1139, 0.8836], ["H", "2a", 0.3181, 0.4363, 0.3101], ["H", "2a", 0.3385, 0.6443, 0.7191], ["H", "2a", 0.3854, 0.7506, 0.0546], ["H", "2a", 0.455, 0.5102, 0.6343], ["H", "2a", 0.4603, 0.9685, 0.9813], ["H", "2a", 0.4843, 0.6634, 0.5431], ["O", "2a", 0.087, 0.0085, 0.3343], ["O", "2a", 0.1664, 0.9174, 0.6293], ["O", "2a", 0.2788, 0.7243, 0.9263], ["N", "2a", 0.3708, 0.6013, 0.5966], ["Cl", "2a", 0.4053, 0.2892, 0.655]], "relaxed_in": "r²SCAN+rVV10", "starting_structure": "a measured one from the Crystallography Open Database"}, "ground_state": {"method": "r²SCAN+rVV10", "program": "dft", "energy_above_hull_meV_per_atom": 146, "magnetic_order": "none"}, "notes_on_the_results": {"on_the_method": {"known_error": "We have no test on crystals of molecules or on bands as narrow as its electrons' and holes', whose masses depend strongly on the functional, and whose real carriers often hop as small polarons."}}, "run_times": {"this_property": ["r²SCAN+rVV10 single point with band energies, 5 runs (46 atoms, 24 k-points): from 19 s (bands at 52 k-points) to 50 s (bands at 320 k-points) on 16 vCPUs (AMD EPYC), summing to 3.1 min.", "BoltzTraP2, band interpolation and Boltzmann transport (46 atoms, 9 bands, 411 irreducible k-points): 7 s on 4 vCPUs (AMD EPYC).", "Together these used 50 vCPU-minutes."]}}